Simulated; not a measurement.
{"formula": "KAgNpTe3", "space_group": "Cmcm", "property": "refractive index and optical absorption", "method": {"name": "r²SCAN+rVV10 by independent particles, moved to HSE06's gap, without excitons, local fields, phonons or spin–orbit coupling", "program": "dft", "known_error": "We have no test on magnets, and in our tests on 54 other crystals with direct gaps over 1.2 eV, it missed the refractive index measured below the gap by 3% on average."}, "notes": ["In a magnet one shift for all transitions is crude, and those within an ion's own shell, which colour many such crystals, are missing. With Np, spin–orbit coupling could lower the edge by anything from almost nothing to about 1.2 eV, and no value from this spectrum is corrected for that. If p, d or f levels of Np and Te form a band edge, spin–orbit coupling mixes them, which can brighten a weak or forbidden transition, though not one that parity forbids. r²SCAN+rVV10 misplaces the f levels of Np, so the transitions from or to them are unreliable.", "Spin–orbit coupling, which is left out, splits a partly filled f shell, and may change the gap and this spectrum markedly.", "The onsets share the error of HSE06's gap. We have no test on such magnets, and in our tests on four magnetic dioxides of actinides HSE06 missed the measured gap by 0.3 eV on average.", "The remaining notes are on the crystal's structure and ground state.", "A partly filled 5f shell has several states in r²SCAN, and a calculation can end in one that is up to 0.1 eV per atom above the lowest, with another gap and another ranking of the magnetic orders.", "The ground state's moments on neptunium are the spins alone, without the orbital moments that spin–orbit coupling brings. The real moments on neptunium, and their order, may be quite different, or they may vanish.", "With moments on an open 5f shell, the gap in r²SCAN+rVV10 was typically one to two thirds of HSE06's in our tests, both without spin–orbit coupling, which may narrow them.", "r²SCAN+rVV10 can choose the wrong magnetic order, or give one to a crystal that really has none."], "caution": "The crystal's structure or ground state is in some doubt; see the notes after the results.", "values": {"refractive_index_at_long_wavelengths": 2.89, "electronic_permittivity": 8.32, "refractive_index_at_589_nm": 3.05, "refractive_index_at_589_nm_by_polarisation": {"along a": 3.28, "along b": 2.78, "along c": 3.11}, "birefringence_at_long_wavelengths": 0.352, "birefringence_at_589_nm": 0.547, "abbe_number": null, "onset_of_direct_absorption_at_1_per_μm_eV": 1.54, "onset_above_band_gap_eV": 0.28, "onset_of_direct_absorption_at_10_per_μm_eV": 1.73, "direct_absorption_at_589_nm_per_μm": 17, "efficiency_of_an_ideal_solar_cell_0.5_μm_thick_by_direct_absorption_percent": 25.1}, "structure": {"cell": {"a": 4.441, "b": 15.254, "c": 11.47}, "sites": [["K", "4c", 0, 0.2459, 0.25], ["Ag", "4c", 0, 0.537, 0.25], ["Np", "4a", 0, 0, 0], ["Te", "4c", 0, 0.9257, 0.25], ["Te", "8f", 0, 0.3647, 0.5479]], "relaxed_in": "r²SCAN+rVV10", "starting_structure": "a calculated one, made by putting other elements into a structure from the Materials Project or the Crystallography Open Database and relaxing it with the learned potential PET-OMat"}, "ground_state": {"method": "r²SCAN+rVV10", "program": "dft", "energy_above_hull_meV_per_atom": 9, "magnetic_order": "antiferromagnetic"}, "notes_on_the_results": {"notes": ["Every transition is moved up by 0.63 eV, which makes the least direct gap 1.39 eV, as in HSE06. The band gap in HSE06 is 1.26 eV, and without phonons nothing is absorbed between the two.", "The transition across r²SCAN+rVV10's least direct gap is forbidden or nearly so: its Kane energy 2|p|²/m is under 0.01 eV. The first transition at that point whose mean Kane energy is 1 eV or more lies 1.89 eV higher.", "The polarisations' onsets lie close together: their spread, from where one reaches 1 per μm to where all do, is 0.04 eV.", "Up to 8 eV, the mean ε₂, smoothed by 0.1 eV, has peaks of 5.9 at 1.9 eV, 8.2 at 4.1 eV, 7.8 at 5.2 eV and 7.7 at 6.4 eV.", "Light of 589 nm lies above the direct gap, so the index there is the real part of a complex one, which we haven't tested and which can change fast with the wavelength. The mean index doesn't rise from 656 nm to 486, where it is 3.10 and 2.73, so it has no Abbe number.", "Sunlight (AM1.5G) offers 37.2 mA/cm² above the band gap of 1.26 eV, of which a film 500 nm thick on a mirror, with no reflection at its front, absorbs 28.5 by direct transitions. With only the radiative loss of a perfect absorber with that gap, a film's efficiency would be 25.1%.", "The remaining notes are on the crystal's structure and ground state.", "The ground state's band edges weren't searched for again with spin–orbit coupling, so its gap with that may be too wide."]}, "run_times": {"this_property": ["HSE06 single point with band energies, 2 runs (24 atoms, 12 k-points, bands at 8 k-points, spin-polarised): 36 to 56 min each on 32 vCPUs (Intel Xeon).", "PBEsol+U single point, with its SCF unconverged (24 atoms, 4 k-points, spin-polarised): 3.3 min on 4 vCPUs (Intel Xeon).", "PBEsol+U single point, 2 runs (24 atoms, 4 k-points, spin-polarised): 14 to 24 min each on 4 vCPUs (Intel Xeon).", "PBEsol+U search for the lowest filling of the orbitals (24 atoms, 4 k-points, spin-polarised, light settings): 23 min on 4 vCPUs (Intel Xeon).", "r²SCAN+rVV10 single point with independent-particle optics, 2 runs (24 atoms, 60 k-points, spin-polarised): 9.7 min (1 k-point for the optics, 87 empty bands) and 3.1 h (182 empty bands, k·p interpolation between the k-points) on 16 vCPUs (Intel Xeon).", "Together these used 106 vCPU-hours."]}}